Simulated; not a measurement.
{"formula": "Gd3CuO6", "space_group": "P-1", "property": "vacancy", "of": {"defect": "Cu vacancy", "charge": 0}, "method": {"name": "r²SCAN supercell, relaxed in a fixed cell", "program": "our DFT code", "known_error": "In 25 pure metals the vacancy's energy was 0.3 eV from the measured one on average and up to 1.1 eV off, and five vacancies other than O's in compounds with a gap were 0.2 to 1.1 eV too low; no alloy or metallic compound was checked, and of magnetic compounds only two oxides, whose O vacancies were 0.3 and 0.9 eV too high."}, "notes": ["It is in an antiferromagnetic supercell of 80 atoms that repeats every 10.0 Å.", "In the compound the chemical potential of Cu is at most its element's, and wherever it is lower, the vacancy costs less by as much.", "Only the neutral defect was calculated, though in a crystal with a gap a charged one may cost less.", "The remaining notes are on the crystal's structure and ground state.", "r²SCAN can choose the wrong magnetic order, or give one to a crystal that really has none."], "structure": {"cell": {"a": 3.682, "b": 5.452, "c": 6.823, "alpha": 91.61, "beta": 102.54, "gamma": 91.09}, "sites": [["Gd", "1a", 0, 0, 0], ["Gd", "2i", 0.3907, 0.4716, 0.728], ["Cu", "1b", 0, 0, 0.5], ["O", "2i", 0.1238, 0.796, 0.308], ["O", "2i", 0.1424, 0.2782, 0.3778], ["O", "2i", 0.4861, 0.7436, 0.9848]], "relaxed_in": "r²SCAN", "starting_structure": "a calculated one, made by putting other elements into a structure from the Materials Project or the Crystallography Open Database and relaxing it with the learned potential PET-OMat"}, "values": {"formation_energy_with_its_atom_put_in_its_element_eV": 4.45, "the_same_with_no_atom_moved_eV": 6.09, "element_as": "fcc Cu (space group Fm-3m)", "change_of_net_moment_muB": 1.0}, "ground_state": {"method": "r²SCAN", "program": "our DFT code", "energy_above_hull_meV_per_atom": 14, "magnetic_order": "antiferromagnetic"}, "repeats": [{"of": "a vacancy", "report": ["Vacancy of Cu, by VASP in r²SCAN, with the atoms where our DFT code left them: 4.43 eV, against fcc Cu (space group Fm-3m). It has a net moment of 1.00 μB.", "It ran on the relaxation's k-points, where it gave 4.40 eV, and takes the first calculation's correction for finer ones and for the crystal's own distortion. Its own bands weren't checked for crowding by electrons or holes.", "The repeat keeps the first calculation's atoms and supercell, so it doesn't show whether a lower form was missed, or test the supercell's size."]}], "notes_on_the_results": {"notes": ["Relaxing moves the nearest atoms: 4 O by between 0.29 Å inwards and 0.24 Å outwards. That counts only the distance from the site, and the whole move is up to 1.36 Å. The distances that shorten by 0.4 Å or more, to under 3.6 Å, are 1 O–O from 2.66 to 1.33 Å, 1 Gd–O from 4.38 to 3.25 Å, 1 Gd–O from 4.56 to 3.45 Å, 1 Gd–O from 4.44 to 3.51 Å, 1 Cu–O from 3.36 to 2.89 Å, 1 O–O from 3.71 to 2.90 Å and 4 more, which may include new bonds.", "The crystal's gap in r²SCAN is 0.98 eV, and the vacancy leaves no level deep in it, and no free electrons or holes.", "The vacancy is set against the supercell relaxed without it, which lies 0.03 eV under the undistorted crystal. A learned potential (PET-OMat) gave DFT its first guess. It also pushed the atoms around this vacancy to look for other minima, and the lowest that it reached in that way led DFT to a higher form. Three further starting structures for DFT had a new bond between two of the vacancy's anions. One of those gave the lowest form. Its lead over the other forms may include the crystal's own gain. Also relaxed: the same site from a pushed guess, 0.08 eV higher (its largest move is O's 0.86 Å and its shortest new contact is O–O at 1.35 Å); the same site from its first guess, 0.82 eV higher (its largest move is Gd's 0.38 Å); the same site from a starting structure with bonded anions, 0.87 eV higher (its largest move is O's 2.54 Å, its shortest new contact is O–O at 1.37 Å and its highest filled level lies about 0.4 eV above the valence band); the same site from the undistorted crystal, 0.98 eV higher.", "The remaining notes are on the crystal's structure and ground state.", "At its size, the gap in r²SCAN is typically 20 to 40% too narrow, by our tests, and can be under half the real one."]}, "run_times": {"this_property": ["The learned potential PET-OMat, relaxations of a supercell with a vacancy (79 atoms, 1 defect position): 90 s on 16 vCPUs (AMD EPYC).", "Our DFT code, r²SCAN relaxation in a fixed cell, 7 runs (18 k-points, spin-polarised): from 3.9 min (79 atoms, 6 steps) to 10 min (79 atoms, 17 steps) on 16 vCPUs (AMD EPYC), summing to 44 min.", "Our DFT code, r²SCAN single point, 8 runs (spin-polarised): from 21 s (20 atoms, 72 k-points) to 7.2 min (79 atoms, 48 k-points) on 16 vCPUs (AMD EPYC), summing to 30 min.", "Together these used 20 vCPU-hours.", "Its runs, timed or not, include those on the perfect crystal, but not any shared ones behind its element's energy."]}}